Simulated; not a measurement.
{"formula": "RbNaSeO3", "space_group": "P-3m1", "property": "orbital make-up of the electronic states", "method": {"name": "r²SCAN, with Löwdin's projections of the states", "program": "our DFT code", "known_error": "In our tests on 61 crystals, our DFT code and VASP agreed within 0.05 eV on a centre and 1 point on a share nine times in ten, but another choice of orbitals often changes a share by 10 to 60% of itself, and typically moves a centre by 0.1 eV, or by 0.3 for an early metal's d and 0.7 for a metal's p."}, "notes": ["Our DFT code projects the states on free atoms' orbitals, made orthogonal by Löwdin's method, and our own script averages over energy, so counts and shares are approximate.", "A shell's centre is the mean energy of the middle 80% of its filled states, over all its element's atoms, and its marks are the means around their 10% and 90% points. Its count includes its share of the bonds, so a formally empty shell has one too.", "What a shell has below the lowest energy that is counted, as in the 2s bands of N, O and F, is left out, so its count can be short.", "Energies are from the valence-band top, and states are counted down to −12 eV, or −17 for Rb 4p. A shell may have gaps between its marks, so its centre is a mean and needn't be a level. Weight in a distant band can pull a mark far out, and the centre too.", "The shares of the highest filled and the lowest empty state are means over any states that are degenerate with them. Those within 0.3 eV can differ, since a flatter band nearby can outweigh that state.", "The rest of the states lies in shells that aren't named, such as most elements' outer s, or in no orbital, as between the atoms. Most metals' empty p shells aren't projected on, so their neighbours' counts and shares take in part of that weight.", "These states are calculated without spin–orbit coupling, which would split Rb 4p and Se 4p.", "The remaining notes are on the crystal's structure and ground state.", "The gap in r²SCAN is typically 20 to 30% too narrow, by our tests."], "structure": {"cell": {"a": 5.862, "c": 6.739}, "sites": [["Rb", "2d", "1/3", "2/3", 0.1475], ["Na", "1a", 0, 0, 0], ["Na", "1b", 0, 0, 0.5], ["Se", "2d", "1/3", "2/3", 0.652], ["O", "6i", 0.1812, 0.8188, 0.7577]], "relaxed_in": "r²SCAN", "starting_structure": "a calculated one, made by putting other elements into a structure from the Materials Project or the Crystallography Open Database and relaxing it with the learned potential PET-OMat"}, "values": {"filled_shells": {"Rb 4p": {"electrons_per_atom": 6.0, "centre_eV": -8.93, "lower_mark_eV": -9.1, "upper_mark_eV": -8.6}, "Se 4p": {"electrons_per_atom": 2.2, "centre_eV": -4.47, "lower_mark_eV": -6.1, "upper_mark_eV": -1.4}, "O 2p": {"electrons_per_atom": 5.0, "centre_eV": -2.03, "lower_mark_eV": -5.3, "upper_mark_eV": -0.4}}, "shares_within_0.3_eV_of_the_valence_band_top_percent": {"O 2p": 73, "Se 4p": 12, "the rest": 15}, "shares_within_0.3_eV_of_the_conduction_band_bottom_percent": {"Se 4p": 43, "O 2p": 24, "the rest": 34}, "shares_of_the_highest_filled_state_percent": {"O 2p": 75, "Se 4p": 11, "the rest": 14}, "shares_of_the_lowest_empty_state_percent": {"Se 4p": 39, "O 2p": 22, "the rest": 38}}, "ground_state": {"method": "r²SCAN", "program": "our DFT code", "energy_above_hull_meV_per_atom": 2, "magnetic_order": "none"}, "notes_on_the_results": {"notes": ["The highest energy at which Rb 4p holds most of the states is −8.65 eV, and the next band begins 3.35 eV above that."]}, "run_times": {"this_property": ["Our DFT code, r²SCAN single point with density of states (12 atoms, 100 k-points, 1,089-point k-mesh for the density of states): 18 s on 16 vCPUs (Intel Xeon)."]}}